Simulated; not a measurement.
{"material": "amorphous Si₆₄Al₃₆ oxide", "nominal_atomic_percent": {"Al": 12.77, "O": 64.54, "Si": 22.7}, "how_its_cells_were_made": "The learned potential PET-MAD-S 1.6 cooled 6 melts of about 100 atoms (starting temperature 4000 to 4400 K) at 88 to 96 K/ps, with its pressure corrected to DFT's, to 45% of their starting temperature, and then to 300 K in a few ps. VASP, in r²SCAN+rVV10 without spin, then relaxed each glass's atoms and volume at 0 K. Springs kept the hot anions from pairing. So fast a quench leaves more disorder than a real glass has, and the composition may really crystallise or unmix.", "cell": "Number 4 of 6. One cell's values scatter about the glass's.", "atoms_in_the_cell": {"Al": 12, "O": 64, "Si": 23}, "structure": {"method": "A learned potential's quench, last relaxed in r²SCAN+rVV10 by our DFT code.", "cubic_cell_side_angstrom": 11.041, "positions_angstrom": {"Al": [[7.51, 6.13, 10.95], [5.89, 2.25, 7.83], [2.8, 2.59, 6.97], [1.2, 10.31, 9.74], [9.83, 3.79, 6.76], [8.54, 0.86, 7.01], [10.58, 5.4, 8.77], [3.75, 1.7, 3.1], [8.94, 7.82, 4.8], [3.57, 8.66, 10.75], [8.1, 0.32, 1.7], [1.19, 7.79, 4.65]], "O": [[8.17, 4.54, 10.66], [11.0, 4.58, 10.18], [2.81, 8.28, 4.9], [9.51, 0.08, 2.76], [1.04, 7.01, 0.45], [1.92, 3.5, 5.76], [3.74, 1.65, 10.6], [9.06, 4.71, 8.13], [8.76, 0.14, 0.13], [9.7, 4.68, 5.34], [3.42, 3.2, 2.32], [10.69, 8.53, 5.34], [1.81, 10.74, 0.24], [10.85, 7.09, 9.07], [4.51, 3.24, 7.0], [1.06, 7.49, 2.99], [4.46, 10.06, 10.37], [0.4, 4.76, 7.35], [9.61, 2.15, 6.7], [7.07, 6.79, 1.4], [7.89, 6.95, 5.91], [7.13, 6.21, 9.26], [0.63, 1.73, 2.98], [1.39, 2.67, 0.04], [5.04, 0.93, 8.51], [1.98, 8.63, 9.74], [2.89, 5.9, 1.95], [6.79, 10.25, 2.09], [5.84, 5.31, 6.32], [5.25, 7.72, 5.98], [10.64, 10.65, 9.38], [2.83, 8.68, 1.41], [1.08, 9.93, 7.0], [9.32, 10.38, 6.57], [6.75, 3.51, 8.58], [3.49, 4.35, 10.92], [3.83, 9.78, 6.64], [9.34, 2.75, 3.58], [8.23, 0.7, 8.69], [10.23, 3.13, 1.22], [4.71, 1.59, 4.51], [0.95, 10.16, 2.66], [2.18, 6.06, 9.31], [5.12, 9.51, 4.16], [4.17, 7.02, 10.66], [2.59, 1.02, 6.4], [5.31, 4.96, 1.79], [4.61, 5.24, 8.7], [7.02, 0.23, 4.44], [2.63, 10.97, 8.76], [6.88, 2.94, 4.36], [7.42, 1.94, 1.96], [0.26, 4.45, 3.21], [7.75, 4.58, 2.6], [6.16, 6.32, 3.92], [10.11, 2.09, 9.86], [2.51, 3.03, 8.67], [6.77, 1.51, 6.5], [3.09, 5.55, 6.67], [0.17, 0.05, 4.88], [0.93, 6.03, 5.17], [3.32, 0.23, 2.36], [9.75, 6.69, 3.74], [7.78, 8.84, 4.09]], "Si": [[2.22, 10.32, 1.71], [10.68, 3.01, 2.75], [3.65, 5.74, 9.86], [3.77, 4.59, 1.63], [6.27, 1.56, 4.91], [1.95, 7.21, 1.76], [1.62, 4.97, 6.26], [7.84, 3.02, 3.04], [7.71, 4.66, 9.09], [4.08, 0.37, 9.62], [9.39, 0.59, 9.8], [10.98, 0.25, 3.29], [2.55, 10.65, 7.08], [10.87, 3.13, 10.8], [6.66, 9.89, 3.64], [1.16, 7.2, 9.89], [10.55, 5.43, 4.25], [4.53, 4.9, 7.12], [6.38, 6.64, 5.52], [2.72, 2.85, 10.24], [10.77, 10.06, 6.03], [4.26, 8.83, 5.36], [6.6, 5.7, 2.5]]}}, "density": {"method": "The volume that VASP's r²SCAN+rVV10 gave after the learned potential's quench.", "known_error": "It was 4% from the measured density (root mean square) in 45 oxide glasses and dense films.", "g_per_cm3": 2.46}, "thermal_conductivity": {"method": "Calculated by the harmonic theory of Allen and Feldman, in r²SCAN+rVV10 without spin, by our plane-wave PAW DFT code. That relaxed the cell's atoms again at its volume, to 0.003 eV/Å, and found its force constants by perturbation theory, at 500 eV and Γ. They were interpolated to 4×4×4 wavevectors, with the long-ranged forces of the Born charges. A mode's diffusivity sums its couplings to the others by the heat flux, and we gave that sum's delta function a Gaussian's standard deviation of 1.5 meV, which is four spacings of the lower half of the modes. The modes have Bose–Einstein statistics, and the structure is frozen at every temperature. Anharmonicity, the long free paths of sound waves, any electrons' heat and a film's interfaces are left out.", "known_error": "It usually reads low, and it failed its check on films. For about 55 bulk oxide glasses at room temperature, it gave a median 0.8 of the measured value, and 0.65 to 1.1 for eight in ten. About a quarter of those were measured as diffusivities, which we multiplied by our own heat capacities. For 19 oxide and nitride films the median was 0.8 too, but that range was 0.5 to 1.6, and it predicted the changes between one laboratory's films no better than assuming none. In–Zn and In–Ga–Zn oxides read 0.45 to 0.75, and no oxide of Hf or Zr could be checked. Other temperatures are nearly unchecked, and the cold values can be much lower still, as Si₃N₄'s was at 100 K.", "at_300_k_w_per_m_k": 0.913, "along_x_y_and_z_at_300_k_w_per_m_k": [0.842, 0.986, 0.91], "by_temperature_w_per_m_k": {"100 K": 0.435, "150 K": 0.617, "200 K": 0.747, "250 K": 0.842, "300 K": 0.913, "400 K": 1.01, "500 K": 1.07, "600 K": 1.11}}, "dielectric_response": {"method": "Perturbation theory in r²SCAN+rVV10 by our DFT code, on a shifted 2×2×2 mesh, with the ions' part from the harmonic modes at Γ. One soft mode can dominate that part in a cell.", "known_error": "These weren't themselves checked against measurements. In 356 oxide cells both constants were a median 2% above those of a method in VASP, whose static constant erred by about 25% against measured oxides. That one was 1.6 to 1.8 times too high for five of nine films with much La or Zr, and only 0.4 to 0.6 of the four highest measured constants, those of Nb₂O₅, SrTa₂O₆, LaLuO₃ and a bismuth borate.", "electronic_dielectric_constant": 2.34, "static_dielectric_constant": 4.94, "mean_born_charges_e": {"Al": 2.67, "O": -1.63, "Si": 3.15}}, "run_times": ["r²SCAN+rVV10 relaxation, perturbation theory with a field and Allen–Feldman sums in our DFT code (99 atoms): 406 s on 16 vCPUs (AMD EPYC)."]}